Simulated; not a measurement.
{"formula": "Ba3YIn2O6", "space_group": "P-3m1", "property": "orbital make-up of the electronic states", "method": {"name": "r²SCAN, with Löwdin's projections of the states", "program": "our DFT code", "known_error": "In our tests on 61 crystals, our DFT code and VASP agreed within 0.05 eV on a centre and 1 point on a share nine times in ten, but another choice of orbitals often changes a share by 10 to 60% of itself, and typically moves a centre by 0.1 eV, or by 0.3 for an early metal's d and 0.7 for a metal's p."}, "notes": ["Our DFT code projects the states on free atoms' orbitals, made orthogonal by Löwdin's method, and our own script averages over energy, so counts and shares are approximate.", "A shell's centre is the mean energy of the middle 80% of its filled states, over all its element's atoms, and its marks are the means around their 10% and 90% points. Its count includes its share of the bonds, so a formally empty shell has one too.", "What a shell has below the lowest energy that is counted, as in the 2s bands of N, O and F, is left out, so its count can be short.", "Energies are from the Fermi level, and states are counted down to −12 eV, or −17 for Ba 5p and In 5s. A shell may have gaps between its marks, so its centre is a mean and needn't be a level. Weight in a distant band can pull a mark far out, and the centre too.", "Densities of states are of both spins, and are converged to about 5%, except beside narrow peaks and in dips. Those at the Fermi level are averaged over about 0.1 eV, so beside a steep edge they take in its tail.", "The rest of the states lies in shells that aren't named, such as most elements' outer s, or in no orbital, as between the atoms. Most metals' empty p shells aren't projected on, so their neighbours' counts and shares take in part of that weight.", "The empty d shell of Ba is projected on for the shares, and not for the counts.", "The d shells of Ba and Y are wide enough to take in part of the neighbours' states, so their weight in the filled states and at the Fermi level can be too high.", "These states are calculated without spin–orbit coupling, which would split Ba 5p and In 5p."], "values": {"filled_shells": {"Ba 5p": {"electrons_per_atom": 5.9, "centre_eV": -12.2, "lower_mark_eV": -12.4, "upper_mark_eV": -11.8}, "Y 4d": {"electrons_per_atom": 1.3, "centre_eV": -2.92, "lower_mark_eV": -4.2, "upper_mark_eV": -1.7}, "In 5s": {"electrons_per_atom": 1.0, "centre_eV": -3.82, "lower_mark_eV": -5.4, "upper_mark_eV": -0.3}, "In 5p": {"electrons_per_atom": 1.2, "centre_eV": -2.13, "lower_mark_eV": -3.5, "upper_mark_eV": -0.3}, "O 2p": {"electrons_per_atom": 5.1, "centre_eV": -2.35, "lower_mark_eV": -4.0, "upper_mark_eV": -1.4}}, "states_at_the_fermi_level_per_eV_per_atom": 0.23, "mean_states_per_eV_per_atom_in_ranges_from_the_fermi_level": {"−1.5 to 0 eV": 0.34, "−0.3 to 0 eV": 0.27, "0 to 0.3 eV": 0.16, "0 to 1.5 eV": 0.056}, "shares_at_the_fermi_level_percent": {"O 2p": 31, "In 5p": 23, "Ba 5d": 20, "In 5s": 19, "Y 4d": 1, "the rest": 6}, "states_at_the_fermi_level_per_eV_per_atom_of_its_element": {"Ba 5d": 0.19, "Y 4d": 0.04, "In 5s": 0.27, "In 5p": 0.32, "O 2p": 0.14}}, "structure": {"cell": {"a": 6.134, "c": 7.119}, "sites": [["Ba", "1a", 0, 0, 0], ["Ba", "2d", "1/3", "2/3", 0.3765], ["Y", "1b", 0, 0, 0.5], ["In", "2d", "1/3", "2/3", 0.8499], ["O", "6i", 0.1683, 0.8317, 0.6873]], "relaxed_in": "r²SCAN", "starting_structure": "a calculated one from the Alexandria database"}, "ground_state": {"method": "r²SCAN", "program": "our DFT code", "energy_above_hull_meV_per_atom": 57, "magnetic_order": "none"}, "notes_on_the_results": {"notes": ["Within 1.5 eV of the Fermi level the density of states, per eV and atom and averaged over about 0.1 eV, is highest (1.16) at −1.45 eV. Within 1.5 eV of the Fermi level it is lowest (0.000) at the upper end of that range.", "The remaining notes are on the crystal's structure and ground state.", "The ground state's Fermi level lies about 1.0 eV below a gap of about 1.2 eV, with 1 hole between them for every 12 atoms."]}, "run_times": {"this_property": ["Our DFT code, r²SCAN single point with density of states, 2 runs (12 atoms, 245 k-points, 1,521-point k-mesh for the density of states): 21 to 23 s each on 16 vCPUs (AMD EPYC).", "Of these, the runs added for the analysis of the shells (methods run: r²SCAN) used 5.6 vCPU-minutes.", "Of these, the runs added for the analysis of the Fermi level (methods run: r²SCAN) used 6.1 vCPU-minutes.", "A calculation may also rest on runs that weren't added for it."]}}